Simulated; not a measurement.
{"formula": "La6Ge2C", "space_group": "P2_1/c", "property": "relaxed structure and formation energy", "method": {"name": "r²SCAN", "program": "dft", "known_error": "On alloys and other crystals with few anions or none in our tests, it missed measured formation enthalpies by 0.05 eV per atom and volumes by 1.5% on average. Its competing phases and elements may have used any of our builds. Put on one zero, their energies agreed within 0.13 meV per atom in nine of ten, but about one magnetic run in fifty ended in another state."}, "notes": ["A learned potential took the relaxation's first steps, and DFT finished it. No distortion of lower symmetry was looked for, except any that an order of spins or orbitals brings, so the crystal may be unstable against one.", "The hull is built from a list of measured and predicted phases of these elements, in the same method. Most of those were relaxed by a learned potential and then loosely by DFT, which in a few left the potential's cell as it was.", "The states at the Fermi level are averaged over about 0.1 eV.", "A label such as La1 counts that element's sites, in the structure's order.", "Our list of phases has no other structure of this formula, so none was compared.", "r²SCAN can give a metal moments that are too large, or that the real one lacks, and can choose the wrong order."], "caution": "Some of these results are doubtful; see the notes after them.", "values": {"formation_energy_eV_per_atom": -0.572, "energy_above_hull_meV_per_atom": 16, "cohesive_energy_eV_per_atom": 4.9, "band_gap_eV": 0.0, "states_at_fermi_level_per_eV_per_atom": 0.5, "unenhanced_sommerfeld_coefficient_mJ_per_K2_per_mol_of_atoms": 1.19, "density_g_per_cm3": 5.97, "volume_Å3_per_atom": 30.61, "magnetic_order": "ferromagnetic", "kind_of_order_is_decided_in_this_method": false, "net_moment_μB_per_formula_unit": 3.78, "dimensions_of_bonding": 3, "is_polar": false, "nearest_neighbours_Å": {"La–C": 2.6, "La–Ge": 3.1}, "neighbours": {"La1": "1 C at 2.60 Å, 3 Ge (1 at 3.13, 1 at 3.22 and 1 at 3.89 Å) and 8 La at 3.67 to 4.17 Å", "La2": "1 C at 2.71 Å, 3 Ge (1 at 3.19, 1 at 3.20 and 1 at 3.55 Å) and 10 La at 3.58 to 4.22 Å", "La3": "1 C at 2.61 Å, 3 Ge (1 at 3.10, 1 at 3.14 and 1 at 3.50 Å) and 8 La at 3.58 to 4.05 Å", "Ge": "9 La at 3.10 to 3.89 Å", "C": "6 La (2 at 2.60, 2 at 2.61 and 2 at 2.71 Å) [CLa₆ octahedron, angles 85 to 95°]"}, "lowest_mixture_of_other_formulas": [{"formula": "La7Ge3", "space_group": "P6_3mc", "share_of_atoms": 0.606, "formation_energy_eV_per_atom": -0.696, "structure_is_from": "Alexandria"}, {"formula": "La2C", "space_group": "R-3m", "share_of_atoms": 0.212, "formation_energy_eV_per_atom": -0.223, "structure_is_by_analogy": true}, {"formula": "La5Ge2C2", "space_group": "Pbam", "share_of_atoms": 0.182, "formation_energy_eV_per_atom": -0.655}], "energy_above_that_mixture_meV_per_atom": 16}, "structure": {"cell": {"a": 6.715, "b": 8.01, "c": 12.054, "beta": 121.83}, "sites": [["La", "4e", 0.1178, 0.0292, 0.2417], ["La", "4e", 0.2018, 0.6943, 0.0559], ["La", "4e", 0.3781, 0.1613, 0.0537], ["Ge", "4e", 0.3199, 0.1154, 0.749], ["C", "2a", 0, 0, 0]], "relaxed_in": "r²SCAN", "before_relaxation": {"source": "a calculated one from the Alexandria database", "space_group": "P2_1/c", "cell": {"a": 6.57, "b": 8.309, "c": 11.553, "beta": 122.16}, "sites": [["La", "4e", 0.1387, 0.0359, 0.2528], ["La", "4e", 0.1873, 0.7094, 0.0523], ["La", "4e", 0.3866, 0.156, 0.0518], ["Ge", "4e", 0.3093, 0.1127, 0.7399], ["C", "2a", 0, 0, 0]]}}, "notes_on_the_results": {"notes": ["The formation energy is relative to double hcp La, diamond Ge and graphite.", "The magnetic order is undecided, since a rougher run with opposed spins, which are slight within the atomic spheres, ended near or below parallel spins and wasn't followed up."]}, "run_times": {"relaxation_and_ground_state": ["The learned potential PET-MAD, first guess at the structure, which DFT may not use (18 atoms): 10 s on 4 vCPUs (Intel Xeon).", "r²SCAN single point (18 atoms, 24 k-points, spin-polarised): 96 s on 4 vCPUs (AMD EPYC).", "r²SCAN single point, 20 runs: from 11 s (18 atoms, 72 k-points, light settings) to 1.7 min (36 atoms, 36 k-points, spin-polarised, light settings) on 16 vCPUs (AMD EPYC), summing to 18 min.", "r²SCAN relaxation, 3 runs (18 atoms, 72 k-points): from 43 s (7 steps) to 2.3 min (spin-polarised, 5 steps) on 16 vCPUs (AMD EPYC), summing to 4.3 min.", "r²SCAN single point with band energies, 3 runs (18 atoms, 160 k-points, spin-polarised): from 85 s (bands at 10 k-points) to 2.3 min (bands at 159 k-points) on 16 vCPUs (AMD EPYC), summing to 5.3 min.", "Together these used 7.5 vCPU-hours."]}}